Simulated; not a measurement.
{"formula": "VFeIrZn", "space_group": "F-43m", "property": "plasma frequency and Fermi velocity", "method": {"name": "r²SCAN", "program": "The DFT code and BoltzTraP2 26.3.1", "known_error": "In our tests on 28 metals, its plasma frequencies missed the measured ones by 13% in the median and were mostly too high, most of all in the magnets Fe and FeSn, at 1.7 and 2.6 times the measured."}, "notes": ["BoltzTraP2 interpolated the bands from 1152 irreducible k-points. The sums over the Fermi surface are at 300 K, without spin–orbit coupling, averaged over magnetic domains. The plasma frequency is Drude's, unscreened. All electrons are taken to have one mean free path λ, which isn't calculated. Correlations that make electrons heavier are left out.", "These are the figures of the magnetic order that is given, and can change much with that order.", "The remaining notes are on the crystal's structure and ground state.", "r²SCAN puts the magnetic metals Cr, Fe and Co too low in energy beside many of their compounds, so one that has been made can seem unstable, most of all where that element is among its competing phases.", "r²SCAN can give a metal moments that are too large, or that the real one lacks, and can choose the wrong order."], "values": {"plasma_frequency_eV": 2.09, "rms_fermi_velocity_1e5_m_per_s": 1.59, "resistivity_times_mean_free_path_1e-16_ohm_m2": 21.1}, "structure": {"cell": {"a": 5.93}, "sites": [["V", "4a", 0, 0, 0], ["Fe", "4c", 0.25, 0.25, 0.25], ["Ir", "4d", 0.75, 0.75, 0.75], ["Zn", "4b", 0.5, 0.5, 0.5]], "relaxed_in": "r²SCAN", "starting_structure": "a calculated one from the Open Quantum Materials Database"}, "ground_state": {"method": "r²SCAN", "program": "dft", "energy_above_hull_meV_per_atom": 77, "magnetic_order": "antiferromagnetic"}, "notes_on_the_results": {"notes": ["On their own k-mesh, these sums have 0.86 states per eV and atom at the Fermi level."]}, "run_times": {"this_property": ["r²SCAN single point with band energies, 8 runs (8 atoms, 810 k-points, spin-polarised): from 17 s (bands at 84 k-points) to 34 s (bands at 576 k-points) on 16 vCPUs (AMD EPYC), summing to 3.6 min.", "BoltzTraP2, band interpolation and Boltzmann transport, 4 runs (8 atoms, 12 bands): from 4 s (84 irreducible k-points) to 17 s (1,152 irreducible k-points) on 4 vCPUs, summing to 32 s.", "Together these used 60 vCPU-minutes."]}}